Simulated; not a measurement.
{"formula": "Ti4CP2", "space_group": "Pbam", "property": "relaxed structure and formation energy", "method": {"name": "r²SCAN", "program": "dft", "known_error": "On compounds other than oxides and halides in our tests, it missed measured formation enthalpies by 0.06 eV per atom and volumes by 1.6% on average. Its competing phases and elements may have used any of our builds. Put on one zero, their energies agreed within 0.13 meV per atom in nine of ten, but about one magnetic run in fifty ended in another state."}, "notes": ["A learned potential took the relaxation's first steps, and DFT finished it. No distortion of lower symmetry was looked for, except any that an order of spins or orbitals brings, so the crystal may be unstable against one.", "The hull is built from a list of measured and predicted phases of these elements, in the same method. Most of those were relaxed by a learned potential and then loosely by DFT, which in a few left the potential's cell as it was.", "In our tests the cohesive energies of 22 transition metals missed by 0.4 eV per atom on average, and a compound carries its elements' errors in proportion.", "The states at the Fermi level are averaged over about 0.1 eV.", "A label such as Ti1 counts that element's sites, in the structure's order.", "The formation energy is relative to ω-Ti (lower in r²SCAN than its usual form), graphite and black P (measured enthalpies usually start from red P or else from white P, which lies higher).", "Our list of phases has no other structure of this formula, so none was compared."], "structure": {"cell": {"a": 6.12, "b": 9.69, "c": 3.381}, "sites": [["Ti", "4g", 0.1204, 0.1949, 0], ["Ti", "4h", 0.216, 0.9449, 0.5], ["C", "2a", 0, 0, 0], ["P", "4h", 0.0844, 0.675, 0.5]], "relaxed_in": "r²SCAN", "before_relaxation": {"source": "a calculated one from the Alexandria database", "space_group": "Pbam", "cell": {"a": 6.163, "b": 9.7, "c": 3.373}, "sites": [["Ti", "4g", 0.1223, 0.1953, 0], ["Ti", "4h", 0.2147, 0.9447, 0.5], ["C", "2a", 0, 0, 0], ["P", "4h", 0.0835, 0.6744, 0.5]]}}, "values": {"formation_energy_eV_per_atom": -1.145, "energy_above_hull_meV_per_atom": 56, "cohesive_energy_eV_per_atom": 5.88, "band_gap_eV": 0.0, "states_at_fermi_level_per_eV_per_atom": 0.71, "unenhanced_sommerfeld_coefficient_mJ_per_K2_per_mol_of_atoms": 1.68, "density_g_per_cm3": 4.4, "volume_Å3_per_atom": 14.32, "magnetic_order": "none", "dimensions_of_bonding": 3, "is_polar": false, "nearest_neighbours_Å": {"Ti–C": 2.03, "Ti–P": 2.45}, "neighbours": {"Ti1": "1 C at 2.03 Å, 4 P (2 at 2.45 and 2 at 2.48 Å) and 10 Ti at 2.99 to 3.38 Å", "Ti2": "2 C at 2.21 Å (100° apart), 3 P (2 at 2.54 and 1 at 2.74 Å) and 9 Ti at 2.85 to 3.38 Å [distorted TiC₂P₃ trigonal bipyramid]", "C": "6 Ti (2 at 2.03 and 4 at 2.21 Å)", "P": "7 Ti at 2.45 to 2.74 Å"}, "lowest_mixture_of_other_formulas": [{"formula": "Ti3P2", "space_group": "Pnma", "share_of_atoms": 0.536, "formation_energy_eV_per_atom": -1.274, "structure_is_by_analogy": true}, {"formula": "Ti6C4P", "space_group": "Cmcm", "share_of_atoms": 0.393, "formation_energy_eV_per_atom": -1.081, "structure_is_from": "Alexandria"}, {"formula": "TiP", "space_group": "P6_3/mmc", "share_of_atoms": 0.071, "formation_energy_eV_per_atom": -1.314, "structure_is_from": "the Materials Project"}], "energy_above_that_mixture_meV_per_atom": 56}, "notes_on_the_results": {"notes": ["Through its 1 C and 4 P, Ti1 shares edges with 10 Ti, and corners with 9 Ti (Ti–C/P–Ti 133 to 180°). Through its 2 C and 3 P, Ti2 shares edges with 8 Ti, and corners with 12 Ti (Ti–C/P–Ti 100 to 180°).", "No lower state came from starting with parallel or opposed spins. The first, coarse run had moments, which died in the relaxation."]}, "run_times": {"relaxation_and_ground_state": ["The learned potential PET-MAD, first guess at the structure, which DFT may not use (14 atoms): 11 s on 4 vCPUs (AMD EPYC).", "r²SCAN single point, 8 runs (14 atoms): from 12 s (162 k-points, light settings) to 58 s (162 k-points, spin-polarised, light settings) on 4 vCPUs (Intel Xeon), summing to 3.8 min.", "r²SCAN single point, 4 runs: from 6 s (14 atoms, 440 k-points) to 50 s (28 atoms, 90 k-points, spin-polarised, light settings) on 16 vCPUs, summing to 80 s.", "r²SCAN relaxation, 2 runs (14 atoms, 192 k-points, spin-polarised): 16 s (5 steps) and 17 s (6 steps) on 16 vCPUs (AMD EPYC).", "r²SCAN single point with band energies (14 atoms, 216 k-points, bands at 219 k-points): 10 s on 16 vCPUs (AMD EPYC).", "Together these used 49 vCPU-minutes."]}}